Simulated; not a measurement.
{"material": "amorphous In₀.₆Al₀.₄O₁.₅ on GaN", "family": "amorphous insulators on GaN and silicon carbide", "design": {"channel": "GaN", "host": "In", "guest": "Al", "share": 0.4, "nitrogen": 0}, "what": "one cell of amorphous In₀.₆Al₀.₄O₁.₅", "formula": "Al19In29O72", "method": "Quenched from the melt with the learned potential PET-MAD, which also gave the vibrations, and relaxed with its cell in r²SCAN (our DFT code). The gap with vibrations is from one snapshot, so its difference from the gap at rest is noisy. A gap is at Γ. It passes over one filled level for every 20 anions, and up to as many empty ones that are spread over fewer than ten atoms. The optical permittivity is from r²SCAN in VASP.", "check_against_measurements": {"summary": "Barriers for holes were compared with 18 photoemission values from three groups, mostly of simple oxides on GaN. A change of insulator within one group's values was 0.63 eV off, against 1.03 eV for predicting no change, but among the metal oxides alone it was hardly better than predicting no change. Barriers for electrons failed the same check (1.6 eV off, no better than no change), and oxynitrides, the interface's own dipole and the other properties are unchecked.", "properties": {"barrier for holes": {"bar": "missed, with an error in a change of 0.63 eV, where 0.5 was allowed and predicting no change gives 1.03", "least_change_taken_as_resolved": "0.65 eV"}}, "failed": {"barrier for electrons": "an error in a change of 1.63 eV, against a bar of 0.50 and 1.60 for predicting no change"}}, "known_limit": "Against 12 measured cases on GaN and SiC, ten of this method's conduction edges were within about 0.8 eV, as often high as low. MgO's was about 3 eV too low, and that of an oxide of Al and Ti 1.5 eV too high. So a change in the barrier for electrons between insulators was no better than predicting none.", "caveats": ["By our own rule, a cell is partly crystallised if its cations' strongest Bragg peak is over half a perfect crystal's. Glassy ones have 0.15 to 0.4 of it, and some lie between.", "The hybrid's gaps of these glasses can miss those of real films by about 2 eV either way. Silica's is 9.9 eV against a measured 8.9 (Afanas'ev and Stesmans, 2000), and MgO's barriers on GaN are 2.3 eV for holes and 0.1 for electrons, against a measured 1.2 and 2.8 (Supardan and colleagues, 2019)."], "quench_ps": 13.8, "partly_crystallised": false, "density_g_cm3": 5.123, "optical_permittivity_zz": 3.528, "gap_ev": {"r2scan": 2.125, "hse06": 3.142, "dielectric_dependent_pbe0": 4.184, "dielectric_dependent_pbe0_with_vibrations": 4.032}, "cations": {"Al": {"anions_around": 4.368, "median_bond_angstrom": 1.785}, "In": {"anions_around": 5.172, "median_bond_angstrom": 2.136}}, "largest_force_left_ev_angstrom": 0.048, "structure_from_learned_potential": {"lattice_angstrom": [[11.749, 0.0, 0.0], [0.0, 11.749, 0.0], [0.0, 0.0, 11.749]], "sites_fractional": [["O", 0.1565, 0.8419, 0.4676], ["O", 0.3405, 0.5465, 0.8862], ["O", 0.4164, 0.3522, 0.0994], ["O", 0.4466, 0.192, 0.4968], ["O", 0.7852, 0.9976, 0.1734], ["O", 0.2389, 0.0673, 0.8825], ["O", 0.722, 0.9181, 0.9658], ["In", 0.7997, 0.385, 0.1329], ["In", 0.5142, 0.8871, 0.6515], ["O", 0.9616, 0.5852, 0.1055], ["O", 0.8567, 0.8753, 0.6149], ["O", 0.0845, 0.8012, 0.2021], ["O", 0.1714, 0.4553, 0.1686], ["O", 0.6347, 0.2014, 0.8289], ["In", 0.4498, 0.563, 0.469], ["O", 0.0388, 0.714, 0.6109], ["In", 0.5302, 0.2383, 0.1788], ["Al", 0.2713, 0.1493, 0.2306], ["In", 0.2927, 0.9167, 0.8163], ["In", 0.6112, 0.5792, 0.979], ["O", 0.8319, 0.2193, 0.5391], ["In", 0.1305, 0.133, 0.4556], ["In", 0.8544, 0.0515, 0.579], ["Al", 0.5624, 0.888, 0.9329], ["In", 0.1251, 0.6219, 0.0507], ["In", 0.2175, 0.224, 0.7815], ["Al", 0.1414, 0.0979, 0.9871], ["O", 0.1912, 0.1811, 0.1036], ["O", 0.9328, 0.7923, 0.4158], ["Al", 0.8426, 0.34, 0.6321], ["Al", 0.2094, 0.4963, 0.8195], ["Al", 0.2416, 0.4608, 0.596], ["O", 0.9878, 0.56, 0.3365], ["O", 0.6753, 0.487, 0.2108], ["In", 0.1293, 0.437, 0.3414], ["In", 0.4446, 0.6331, 0.7706], ["Al", 0.3944, 0.3229, 0.4139], ["O", 0.5493, 0.7202, 0.8932], ["O", 0.3698, 0.4074, 0.5425], ["O", 0.8747, 0.0537, 0.7617], ["In", 0.2354, 0.7447, 0.5951], ["O", 0.7578, 0.7775, 0.2696], ["Al", 0.4801, 0.8022, 0.4146], ["O", 0.8858, 0.142, 0.3174], ["O", 0.2649, 0.5846, 0.6845], ["Al", 0.6562, 0.4079, 0.3406], ["O", 0.9142, 0.4098, 0.5243], ["O", 0.4303, 0.0503, 0.7233], ["O", 0.6278, 0.1264, 0.2828], ["In", 0.6353, 0.6572, 0.2248], ["In", 0.1108, 0.3361, 0.0565], ["O", 0.5546, 0.4572, 0.8663], ["Al", 0.3729, 0.0986, 0.5896], ["Al", 0.0359, 0.8623, 0.0734], ["O", 0.5422, 0.5971, 0.6307], ["O", 0.5281, 0.0486, 0.9492], ["O", 0.0493, 0.279, 0.3928], ["O", 0.0629, 0.1921, 0.8924], ["In", 0.7633, 0.8012, 0.4694], ["O", 0.4029, 0.8715, 0.9395], ["O", 0.8959, 0.8142, 0.085], ["Al", 0.4601, 0.9549, 0.1866], ["In", 0.7045, 0.3635, 0.8374], ["O", 0.4189, 0.9704, 0.521], ["O", 0.8793, 0.7374, 0.8325], ["O", 0.194, 0.0474, 0.3116], ["O", 0.8703, 0.2939, 0.7738], ["In", 0.9623, 0.5813, 0.5104], ["Al", 0.7483, 0.8578, 0.1109], ["O", 0.0472, 0.0104, 0.0631], ["O", 0.7279, 0.4302, 0.6711], ["O", 0.9555, 0.3007, 0.1271], ["O", 0.1061, 0.7885, 0.9655], ["O", 0.3938, 0.2449, 0.8246], ["In", 0.936, 0.7086, 0.2552], ["O", 0.2321, 0.1451, 0.6091], ["O", 0.5936, 0.8141, 0.5138], ["Al", 0.9194, 0.1707, 0.8448], ["O", 0.7287, 0.0021, 0.4448], ["In", 0.404, 0.3829, 0.9292], ["O", 0.5059, 0.918, 0.3233], ["O", 0.4953, 0.605, 0.1105], ["In", 0.3586, 0.5005, 0.1791], ["O", 0.3644, 0.7265, 0.4767], ["O", 0.5253, 0.3329, 0.3295], ["O", 0.3794, 0.7924, 0.7107], ["In", 0.2089, 0.8692, 0.3055], ["O", 0.1867, 0.3849, 0.712], ["In", 0.9253, 0.1212, 0.1431], ["O", 0.0941, 0.5759, 0.8741], ["O", 0.1587, 0.8562, 0.7238], ["Al", 0.8966, 0.2829, 0.4097], ["O", 0.2821, 0.2551, 0.3359], ["In", 0.0528, 0.734, 0.7947], ["O", 0.5593, 0.8741, 0.1008], ["O", 0.6222, 0.4906, 0.4561], ["O", 0.0163, 0.0113, 0.5206], ["O", 0.7708, 0.4815, 0.9694], ["O", 0.6738, 0.2609, 0.0773], ["O", 0.3429, 0.4723, 0.3475], ["O", 0.7882, 0.6361, 0.5449], ["In", 0.399, 0.7508, 0.0628], ["Al", 0.6769, 0.5438, 0.585], ["In", 0.5456, 0.0614, 0.4223], ["Al", 0.0138, 0.8536, 0.5283], ["O", 0.7897, 0.3441, 0.323], ["Al", 0.4973, 0.1366, 0.8295], ["O", 0.3332, 0.8741, 0.1815], ["O", 0.2753, 0.6473, 0.124], ["In", 0.6914, 0.1055, 0.9816], ["O", 0.1427, 0.5096, 0.4995], ["O", 0.8585, 0.1455, 0.9777], ["O", 0.512, 0.6771, 0.3385], ["In", 0.798, 0.8909, 0.7933], ["Al", 0.7595, 0.062, 0.3076], ["O", 0.4104, 0.1001, 0.1894], ["O", 0.7122, 0.7025, 0.0653], ["In", 0.8612, 0.652, 0.9825], ["O", 0.2143, 0.3732, 0.9228], ["O", 0.622, 0.911, 0.7811]]}, "structure_after_r2scan": {"lattice_angstrom": [[11.896, 0.043, -0.025], [0.043, 11.584, 0.104], [-0.025, 0.104, 11.749]], "sites_fractional": [["O", 0.165, 0.8338, 0.457], ["O", 0.3393, 0.5514, 0.8858], ["O", 0.4147, 0.3519, 0.0994], ["O", 0.4511, 0.1924, 0.4973], ["O", 0.7807, 0.0039, 0.1708], ["O", 0.2324, 0.0656, 0.8807], ["O", 0.7219, 0.9201, 0.967], ["In", 0.8012, 0.3866, 0.1336], ["In", 0.5202, 0.8817, 0.6533], ["O", 0.9591, 0.5811, 0.1042], ["O", 0.8282, 0.8782, 0.6235], ["O", 0.0843, 0.7943, 0.1989], ["O", 0.1688, 0.4524, 0.1695], ["O", 0.6354, 0.2023, 0.8265], ["In", 0.4502, 0.559, 0.4698], ["O", 0.0375, 0.7206, 0.6078], ["In", 0.5296, 0.2385, 0.1775], ["Al", 0.2735, 0.1467, 0.2298], ["In", 0.3006, 0.9205, 0.8114], ["In", 0.6116, 0.5736, 0.9882], ["O", 0.8352, 0.2167, 0.5405], ["In", 0.1361, 0.1296, 0.4523], ["In", 0.8601, 0.0474, 0.5816], ["Al", 0.5626, 0.8913, 0.9376], ["In", 0.1206, 0.6206, 0.0496], ["In", 0.2199, 0.2229, 0.7819], ["Al", 0.1412, 0.0978, 0.9891], ["O", 0.1932, 0.1805, 0.1034], ["O", 0.931, 0.8005, 0.4123], ["Al", 0.8426, 0.3388, 0.6321], ["Al", 0.21, 0.4993, 0.8178], ["Al", 0.2409, 0.4594, 0.5948], ["O", 0.9855, 0.5627, 0.3378], ["O", 0.6747, 0.488, 0.208], ["In", 0.1241, 0.4386, 0.3411], ["In", 0.4528, 0.627, 0.773], ["Al", 0.3933, 0.3213, 0.4138], ["O", 0.5437, 0.7186, 0.9032], ["O", 0.3688, 0.4043, 0.5442], ["O", 0.8866, 0.0525, 0.7655], ["In", 0.2423, 0.7461, 0.5972], ["O", 0.7537, 0.7796, 0.2706], ["Al", 0.4802, 0.8009, 0.4162], ["O", 0.8863, 0.1406, 0.3178], ["O", 0.2647, 0.5825, 0.6824], ["Al", 0.6543, 0.4067, 0.3386], ["O", 0.9151, 0.4092, 0.5248], ["O", 0.4291, 0.0511, 0.7274], ["O", 0.6278, 0.1312, 0.2848], ["In", 0.6309, 0.6605, 0.2261], ["In", 0.108, 0.3364, 0.053], ["O", 0.5529, 0.4605, 0.8663], ["Al", 0.3763, 0.0995, 0.5904], ["Al", 0.0312, 0.8615, 0.0732], ["O", 0.5454, 0.596, 0.6303], ["O", 0.53, 0.0545, 0.9553], ["O", 0.0484, 0.2771, 0.3934], ["O", 0.0624, 0.1982, 0.899], ["In", 0.7627, 0.8064, 0.4696], ["O", 0.4051, 0.8807, 0.9422], ["O", 0.8927, 0.8161, 0.0907], ["Al", 0.4603, 0.951, 0.1834], ["In", 0.7037, 0.3657, 0.8361], ["O", 0.4223, 0.9691, 0.5259], ["O", 0.8805, 0.7418, 0.8338], ["O", 0.1957, 0.0414, 0.3082], ["O", 0.8704, 0.296, 0.7749], ["In", 0.9623, 0.5821, 0.5122], ["Al", 0.7439, 0.8597, 0.1138], ["O", 0.046, 0.011, 0.0651], ["O", 0.7277, 0.4293, 0.6684], ["O", 0.9558, 0.3026, 0.1277], ["O", 0.0979, 0.7899, 0.9637], ["O", 0.3942, 0.2466, 0.8253], ["In", 0.9306, 0.7107, 0.2542], ["O", 0.2353, 0.1436, 0.6069], ["O", 0.5937, 0.8129, 0.5125], ["Al", 0.9221, 0.1726, 0.8481], ["O", 0.7289, 0.0019, 0.4423], ["In", 0.4021, 0.3846, 0.9296], ["O", 0.4995, 0.9192, 0.3239], ["O", 0.4925, 0.6019, 0.1141], ["In", 0.3542, 0.498, 0.181], ["O", 0.3675, 0.7241, 0.4795], ["O", 0.5217, 0.3367, 0.3269], ["O", 0.3853, 0.789, 0.7135], ["In", 0.2141, 0.8613, 0.2939], ["O", 0.1864, 0.384, 0.7125], ["In", 0.9253, 0.1216, 0.1436], ["O", 0.0945, 0.5786, 0.87], ["O", 0.1675, 0.8551, 0.7229], ["Al", 0.8974, 0.2813, 0.4103], ["O", 0.283, 0.2479, 0.3397], ["In", 0.0513, 0.7409, 0.7918], ["O", 0.5666, 0.8751, 0.1043], ["O", 0.6222, 0.4899, 0.454], ["O", 0.0209, 0.0058, 0.5217], ["O", 0.7705, 0.481, 0.9669], ["O", 0.6727, 0.2663, 0.0772], ["O", 0.3386, 0.4714, 0.3495], ["O", 0.7888, 0.6359, 0.5398], ["In", 0.3962, 0.7428, 0.0491], ["Al", 0.6779, 0.5444, 0.5806], ["In", 0.5475, 0.059, 0.4229], ["Al", 0.0281, 0.8506, 0.5119], ["O", 0.7887, 0.3443, 0.3249], ["Al", 0.4992, 0.1386, 0.8307], ["O", 0.338, 0.8666, 0.174], ["O", 0.2723, 0.6448, 0.1166], ["In", 0.6926, 0.1088, 0.9865], ["O", 0.1408, 0.5091, 0.4991], ["O", 0.8575, 0.1489, 0.979], ["O", 0.5094, 0.6758, 0.3392], ["In", 0.7932, 0.8968, 0.7986], ["Al", 0.7587, 0.0653, 0.3067], ["O", 0.4108, 0.0986, 0.1881], ["O", 0.7131, 0.7009, 0.0673], ["In", 0.859, 0.6524, 0.9819], ["O", 0.2162, 0.3762, 0.9242], ["O", 0.6171, 0.9132, 0.7875]]}, "run_times": ["r²SCAN and HSE06 on the channel's crystal in our DFT code (4 atoms): 11 s on 16 vCPUs (Intel Xeon).", "melt, quench and vibrations of the glass with PET-MAD, 6 runs (120 atoms): 2,015 to 5,563 s each on 4 vCPUs (AMD EPYC).", "r²SCAN relaxation of the glass in our DFT code, 6 runs (120 atoms): 135 to 402 s each on 16 vCPUs (Intel Xeon).", "levels of the glass in our DFT code, once with HSE06 and twice with dielectric-dependent PBE0, 6 runs (120 atoms): 400 to 632 s each on 16 vCPUs (Intel Xeon).", "melt and quench of the insulator on the channel with PET-MAD, 10 runs (302 atoms): 809 to 1,799 s each on 16 vCPUs (AMD EPYC, Intel Xeon).", "r²SCAN relaxation of the stack in our DFT code, 10 runs (392 atoms): 377 to 898 s each on 16 vCPUs (Intel Xeon)."]}